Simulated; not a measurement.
{"formula": "SiB6", "space_group": "R-3m", "property": "surface energy and work function", "of": {"face": "(1 0 -1 4)", "termination": "B, with 2 B at 0.19 Å beneath it as cut"}, "method": {"name": "r²SCAN on a slab", "program": "dft", "known_error": "In our r²SCAN tests on four faces of Fe and Ni, work functions were 0.25 to 1.0 eV too low, and Fe's mean surface energy matched measurement; other magnets' are untested."}, "notes": ["The slab was started in the crystal's magnetic order, and no other was tried at the face.", "The surface stress is rough: in our test on one face of a metal, it went from 0.8 to 1.9 N/m with the mesh and the thickness.", "The cut breaks 22.1 B–B (1.73 to 1.82 Å) and 2.0 Si–Si (2.51 Å) bonds per nm², for the two new faces together.", "The slab is bare and stoichiometric. A learned potential (PET-OMat) chose its cut and starting positions, from which r²SCAN relaxed it, with its middle held. A reconstruction may have been missed, and no other thickness was tried."], "caution": "Some of these results are doubtful; see the notes after them.", "values": {"surface_energy_J_per_m2": 1.57, "work_function_eV": 4.72, "tensile_surface_stress_averaged_over_directions_N_per_m": -3.9, "outer_atoms_move_out_from_slab_middle_A": {"B": -1.19}}, "structure": {"cell": {"a": 6.123, "c": 11.973}, "sites": [["Si", "6c", 0, 0, 0.1048], ["B", "18h", 0.1048, 0.8952, 0.3818], ["B", "18h", 0.1506, 0.8494, 0.5279]], "relaxed_in": "r²SCAN", "starting_structure": "a calculated one from the Open Quantum Materials Database", "slab": {"atoms": 70, "thickness_A": 13.0, "surface_cell": {"a": 6.12, "b": 8.12, "gamma": 90.0}}}, "ground_state": {"method": "r²SCAN", "program": "dft", "energy_above_hull_meV_per_atom": 72, "magnetic_order": "ferromagnetic", "kind_of_order_is_decided_in_this_method": false}, "notes_on_the_results": {"notes": ["Relaxing forms new B–B bonds of 1.79 Å in place of severed ones.", "It moves B atoms by up to 1.3 Å, so the values are of a face that has rearranged, and may no longer end as it was cut.", "Relaxed in a learned potential, the crystal itself gains a little by distorting, which may have lowered this surface energy by up to 0.08 J/m².", "The remaining notes are on the crystal's structure and ground state.", "DFT often gives a metal weak moments that the real one lacks, so this one's may not be real."]}, "run_times": {"this_property": ["The learned potential PET-OMat, first guess at the structure, which DFT may not use (14 atoms): 9 s on 4 vCPUs (Intel Xeon).", "The learned potential PET-OMat, screening and relaxations of candidate slabs, 3 runs (at most 96 atoms): from 2.1 min (1 face) to 6.7 min (12 faces) on 16 vCPUs (AMD EPYC), summing to 12 min.", "r²SCAN relaxation in a fixed cell, 3 runs (spin-polarised, cell with vacuum): from 27 s (42 atoms, 36 k-points, 7 steps) to 86 s (70 atoms, 30 k-points, 13 steps) on 16 vCPUs (AMD EPYC), summing to 3.0 min.", "r²SCAN single point, 4 runs (spin-polarised): from 19 s (14 atoms, 1,377 k-points) to 51 s (70 atoms, 63 k-points, cell with vacuum) on 16 vCPUs (AMD EPYC), summing to 2.2 min.", "r²SCAN single point, 2 runs (14 atoms, spin-polarised): 16 s (1,694 k-points) and 63 s (1,575 k-points) on 16 vCPUs (AMD EPYC).", "Together these used 5.0 vCPU-hours.", "These runs were for 3 cuts of its faces together."]}}